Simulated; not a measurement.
{"formula": "Zr4CoSi", "space_group": "P4/mcc", "property": "electric field gradients and quadrupole couplings", "method": {"name": "r²SCAN", "program": "dft", "known_error": "In our tests on 74 crystals, none a known magnet or with a U, 83 quadrupole couplings lay typically 10% from the measured ones, but small ones can be far off, and in four salts with nearly degenerate d orbitals Fe's Mössbauer splittings were mostly 1.6 to 3 times too large."}, "notes": ["The gradients are for atoms at rest. Vzz is the tensor's principal value of largest size. A coupling is the size of eQVzz/h, for the isotope's tabulated quadrupole moment Q (Stone, IAEA, INDC(NDS)-0833, 2021).", "The gradients are those of the magnetic state, whose order, uneven filling of the orbitals or slight distortion can give a site a gradient or an asymmetry that the structure's symmetry forbids. Where it makes a site's atoms differ, the largest is given. An NQR line leaves out the hyperfine field of that order, which would split it.", "The remaining notes are on the crystal's structure and ground state.", "r²SCAN puts the magnetic metals Cr, Fe and Co too low in energy beside many of their compounds, so one that has been made can seem unstable, most of all where that element is among its competing phases.", "r²SCAN can give a metal moments that are too large, or that the real one lacks, and can choose the wrong order."], "caution": "Some of these results are doubtful; see the notes after them.", "values": {"sites": {"Zr": {"Vzz_1e21_V_per_m2": 6.28, "asymmetry": 0.7, "isotope": "91Zr", "quadrupole_coupling_size_MHz": 26.7, "highest_NQR_line_MHz": 7.43}, "Co": {"Vzz_1e21_V_per_m2": -3.5, "asymmetry": 0.0, "Vzz_axis": "along c (towards a neighbouring Co)", "isotope": "59Co", "quadrupole_coupling_size_MHz": 35.5, "highest_NQR_line_MHz": 7.61}, "Si": {"Vzz_1e21_V_per_m2": 4.77, "asymmetry": 0.0}}}, "structure": {"cell": {"a": 6.517, "c": 5.36}, "sites": [["Zr", "8m", 0.1558, 0.3297, 0], ["Co", "2a", 0, 0, 0.25], ["Si", "2c", 0.5, 0.5, 0.25]], "relaxed_in": "r²SCAN", "starting_structure": "a calculated one from the Alexandria database"}, "ground_state": {"method": "r²SCAN", "program": "dft", "energy_above_hull_meV_per_atom": 79, "magnetic_order": "ferrimagnetic", "kind_of_order_is_decided_in_this_method": false}, "notes_on_the_results": {"notes": ["By Löwdin's projections, Co's d orbitals hold 7.90 electrons, and dxy + dx²−y² − (dxz + dyz)/2 − dz² is +0.03, with z along the axis of Vzz. These counts move charge from anions to cations, so they compare only between sites with like neighbours, and to about 0.03 electron. A positive imbalance makes Vzz more positive, but uneven p orbitals, which aren't counted, often outweigh it.", "At Zr and Si, a coarser mesh of k-points may change the gradient by up to a quarter, or by 0.04 × 10²¹ V/m² where it is small.", "The remaining notes are on the crystal's structure and ground state.", "The magnetic order is undecided, since the lowest states are too close to rank with confidence."]}, "run_times": {"this_property": ["r²SCAN single point with electric field gradients, 2 runs (12 atoms, spin-polarised): 38 s (384 k-points) and 42 s (784 k-points) on 16 vCPUs (AMD EPYC).", "r²SCAN single point (12 atoms, 384 k-points, spin-polarised): 41 s on 16 vCPUs (AMD EPYC).", "Together these used 32 vCPU-minutes."]}}